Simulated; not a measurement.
{"material": "amorphous Be₂Ga₂O₅ on InP", "family": "amorphous insulators on silicon, germanium and other cubic channels", "design": {"channel": "InP", "host": "Be", "guest": "Ga", "share": 0.5, "nitrogen": 0}, "what": "one cell of amorphous Be₂Ga₂O₅", "formula": "Be30Ga30O75", "method": "Quenched from the melt with the learned potential PET-MAD, which also gave the vibrations, and relaxed with its cell in r²SCAN (our DFT code). The gap with vibrations is from one snapshot, so its difference from the gap at rest is noisy. A gap is at Γ. It passes over one filled level for every 20 anions, and up to as many empty ones that are spread over fewer than ten atoms. The optical permittivity is from r²SCAN in VASP.", "check_against_measurements": {"summary": "This method failed its check, against internal photoemission from one group on 12 channels and photoemission from seven groups on silicon. Between channels, a change in the insulator's conduction edge over the channel's valence edge was 0.68 eV off (root mean square), where 0.5 was allowed and predicting no change gives 0.70. A change of insulator was 0.69 eV off for electrons, against 0.64, and 0.87 for holes, against 0.92. Without silica, both were about twice as far off as predicting no change. Against internal photoemission, the conduction edges of insulators other than silica lay 0.5 eV too low on silicon, on average, and 0.5 eV too high on germanium. Barriers for holes were 0.7 eV too high on average, and Al₂O₃'s and HfO₂'s on silicon 0.9 to 2.3 eV too high. Nine of the alloy channels weren't compared, SiGe among them. The channel's gap, which the barrier for electrons subtracts, is unchecked, as are the density, the permittivity and the bonds.", "properties": {}}, "caveats": ["By our own rule, a cell is partly crystallised if its cations' strongest Bragg peak is over half a perfect crystal's. Glassy ones have 0.15 to 0.4 of it, and some lie between.", "The hybrid's gaps of these glasses can miss those of real films by about 2 eV either way. Silica's is 9.9 eV against a measured 8.9 (Afanas'ev and Stesmans, 2000)."], "quench_ps": 14.7, "partly_crystallised": false, "density_g_cm3": 3.764, "optical_permittivity_zz": 2.91, "gap_ev": {"r2scan": 3.031, "hse06": 4.194, "dielectric_dependent_pbe0": 5.879, "dielectric_dependent_pbe0_with_vibrations": 5.636}, "cations": {"Be": {"anions_around": 3.5, "median_bond_angstrom": 1.6}, "Ga": {"anions_around": 4.267, "median_bond_angstrom": 1.859}}, "largest_force_left_ev_angstrom": 0.046, "structure_from_learned_potential": {"lattice_angstrom": [[11.68, 0.0, 0.0], [0.0, 11.68, 0.0], [0.0, 0.0, 11.68]], "sites_fractional": [["Be", 0.9263, 0.3387, 0.9626], ["Ga", 0.9955, 0.7341, 0.8949], ["Be", 0.4544, 0.9629, 0.9971], ["O", 0.9257, 0.2044, 0.9824], ["Be", 0.496, 0.0478, 0.2236], ["Ga", 0.4679, 0.0438, 0.5863], ["Be", 0.629, 0.8496, 0.4668], ["Ga", 0.0781, 0.0465, 0.3811], ["O", 0.4024, 0.5209, 0.1889], ["O", 0.0661, 0.7874, 0.1695], ["Ga", 0.1677, 0.4159, 0.6781], ["Ga", 0.1963, 0.0446, 0.9208], ["Ga", 0.583, 0.4976, 0.7068], ["O", 0.3031, 0.4748, 0.7373], ["O", 0.8384, 0.4341, 0.28], ["Be", 0.9162, 0.4914, 0.3893], ["Ga", 0.3184, 0.1687, 0.1057], ["O", 0.4481, 0.717, 0.3325], ["Be", 0.18, 0.8083, 0.8251], ["Be", 0.6381, 0.0697, 0.4021], ["O", 0.5303, 0.6894, 0.111], ["O", 0.0652, 0.7615, 0.7463], ["O", 0.6728, 0.6012, 0.6354], ["O", 0.2856, 0.7446, 0.7652], ["O", 0.9445, 0.1187, 0.7694], ["Be", 0.7045, 0.9823, 0.0052], ["Ga", 0.3532, 0.6116, 0.8011], ["O", 0.5779, 0.9897, 0.9496], ["O", 0.9831, 0.8436, 0.4911], ["O", 0.4087, 0.8484, 0.9295], ["Ga", 0.3343, 0.65, 0.2487], ["Be", 0.7847, 0.5805, 0.5805], ["O", 0.4867, 0.9835, 0.7361], ["Ga", 0.2999, 0.1355, 0.3755], ["O", 0.0426, 0.4451, 0.4212], ["O", 0.3421, 0.9398, 0.5939], ["O", 0.9263, 0.033, 0.419], ["Ga", 0.0158, 0.1283, 0.1252], ["Be", 0.9934, 0.8886, 0.221], ["O", 0.7079, 0.2436, 0.9373], ["O", 0.1476, 0.1917, 0.8687], ["O", 0.984, 0.5817, 0.9252], ["Ga", 0.522, 0.2795, 0.5164], ["Ga", 0.066, 0.2985, 0.472], ["O", 0.5752, 0.9786, 0.4817], ["Be", 0.7863, 0.754, 0.022], ["Be", 0.8439, 0.0249, 0.7716], ["O", 0.0607, 0.3966, 0.9726], ["O", 0.6177, 0.5603, 0.2877], ["Ga", 0.8572, 0.5297, 0.1494], ["Be", 0.2323, 0.9702, 0.5317], ["O", 0.2415, 0.4231, 0.5307], ["O", 0.5506, 0.7527, 0.5222], ["O", 0.832, 0.4186, 0.0408], ["Be", 0.5875, 0.7111, 0.6491], ["Be", 0.5423, 0.5479, 0.1734], ["Be", 0.7203, 0.9903, 0.5508], ["O", 0.9435, 0.6278, 0.3577], ["Be", 0.8768, 0.9036, 0.4159], ["Ga", 0.36, 0.8922, 0.7566], ["Be", 0.9859, 0.4837, 0.8329], ["O", 0.1175, 0.006, 0.5804], ["Be", 0.7942, 0.1391, 0.9749], ["O", 0.1332, 0.7805, 0.9533], ["O", 0.3751, 0.5789, 0.9528], ["O", 0.9034, 0.3758, 0.8241], ["Be", 0.038, 0.5153, 0.0219], ["O", 0.3423, 0.6229, 0.4995], ["O", 0.7342, 0.1156, 0.4846], ["Be", 0.7893, 0.7757, 0.2376], ["O", 0.151, 0.1965, 0.3888], ["O", 0.4985, 0.4143, 0.5986], ["Be", 0.1643, 0.7798, 0.0812], ["Be", 0.0069, 0.1345, 0.8925], ["O", 0.7704, 0.2628, 0.6748], ["Ga", 0.054, 0.6547, 0.2484], ["Be", 0.0789, 0.6429, 0.6824], ["O", 0.3308, 0.3181, 0.0224], ["O", 0.2331, 0.9934, 0.3985], ["O", 0.8957, 0.9054, 0.7243], ["Ga", 0.6294, 0.9646, 0.802], ["O", 0.4024, 0.1715, 0.4865], ["O", 0.7789, 0.0191, 0.8896], ["O", 0.0536, 0.0058, 0.226], ["O", 0.7242, 0.0337, 0.6806], ["Ga", 0.5906, 0.8332, 0.1526], ["O", 0.5672, 0.447, 0.0776], ["O", 0.2827, 0.7356, 0.1234], ["O", 0.7485, 0.0796, 0.0876], ["O", 0.9249, 0.238, 0.509], ["O", 0.0513, 0.0346, 0.9852], ["O", 0.8071, 0.5038, 0.4778], ["Ga", 0.4107, 0.4509, 0.0457], ["Be", 0.4388, 0.7077, 0.4655], ["O", 0.7593, 0.8793, 0.4884], ["O", 0.1934, 0.6181, 0.3146], ["Ga", 0.3724, 0.5028, 0.5892], ["Ga", 0.4042, 0.7246, 0.0202], ["Ga", 0.1731, 0.2928, 0.9839], ["O", 0.3377, 0.0573, 0.9978], ["O", 0.0685, 0.5226, 0.7361], ["O", 0.6359, 0.4361, 0.8323], ["Ga", 0.6958, 0.4497, 0.3724], ["Ga", 0.0217, 0.9035, 0.6354], ["O", 0.4808, 0.6217, 0.7107], ["O", 0.8102, 0.6785, 0.1345], ["O", 0.3886, 0.1353, 0.2401], ["O", 0.6104, 0.3276, 0.4022], ["O", 0.9408, 0.2212, 0.2277], ["O", 0.0184, 0.5414, 0.147], ["Ga", 0.746, 0.3311, 0.8123], ["O", 0.6128, 0.0808, 0.2759], ["Ga", 0.8049, 0.7766, 0.7356], ["Ga", 0.175, 0.5452, 0.4531], ["O", 0.2154, 0.9392, 0.8089], ["Be", 0.5788, 0.6843, 0.3153], ["Be", 0.8621, 0.1373, 0.4563], ["O", 0.8408, 0.7543, 0.8971], ["O", 0.6527, 0.8072, 0.7362], ["Ga", 0.6859, 0.3463, 0.0544], ["O", 0.661, 0.7872, 0.2913], ["O", 0.7162, 0.2724, 0.1907], ["Be", 0.8429, 0.3007, 0.2253], ["O", 0.8829, 0.8529, 0.2845], ["Be", 0.6951, 0.16, 0.6279], ["O", 0.8746, 0.6672, 0.6315], ["Be", 0.6978, 0.1399, 0.188], ["Ga", 0.962, 0.6944, 0.4987], ["O", 0.5629, 0.176, 0.6255], ["O", 0.1647, 0.2048, 0.1168], ["O", 0.7176, 0.8558, 0.0633], ["O", 0.0824, 0.2954, 0.6381], ["O", 0.1028, 0.6437, 0.5532], ["O", 0.482, 0.9447, 0.1421], ["Ga", 0.9329, 0.2424, 0.6743]]}, "structure_after_r2scan": {"lattice_angstrom": [[11.746, -0.145, 0.097], [-0.145, 11.687, -0.063], [0.097, -0.063, 11.45]], "sites_fractional": [["Be", 0.9277, 0.3405, 0.9598], ["Ga", 0.9889, 0.7349, 0.8953], ["Be", 0.4524, 0.9618, 0.9985], ["O", 0.9252, 0.2076, 0.9807], ["Be", 0.4902, 0.0498, 0.2224], ["Ga", 0.4707, 0.0365, 0.5836], ["Be", 0.6406, 0.8452, 0.4485], ["Ga", 0.0844, 0.0398, 0.3936], ["O", 0.4027, 0.5228, 0.1938], ["O", 0.0723, 0.7918, 0.1771], ["Ga", 0.1695, 0.4123, 0.6778], ["Ga", 0.1941, 0.0454, 0.9195], ["Ga", 0.5783, 0.4972, 0.7105], ["O", 0.3039, 0.4697, 0.7372], ["O", 0.8367, 0.4379, 0.2779], ["Be", 0.9161, 0.4903, 0.3895], ["Ga", 0.316, 0.1728, 0.1031], ["O", 0.4423, 0.7275, 0.3318], ["Be", 0.1765, 0.8071, 0.8261], ["Be", 0.6382, 0.0676, 0.4004], ["O", 0.5301, 0.6903, 0.1105], ["O", 0.0636, 0.7643, 0.7454], ["O", 0.6709, 0.5978, 0.634], ["O", 0.2789, 0.7381, 0.7658], ["O", 0.9454, 0.1191, 0.7661], ["Be", 0.7028, 0.9826, 0.009], ["Ga", 0.35, 0.6091, 0.7997], ["O", 0.5767, 0.9908, 0.9527], ["O", 0.987, 0.8412, 0.4904], ["O", 0.4091, 0.8474, 0.9251], ["Ga", 0.3335, 0.6537, 0.2466], ["Be", 0.7851, 0.5768, 0.5844], ["O", 0.486, 0.9818, 0.7361], ["Ga", 0.3018, 0.1352, 0.3752], ["O", 0.0418, 0.445, 0.4188], ["O", 0.3475, 0.9234, 0.5882], ["O", 0.9316, 0.031, 0.4308], ["Ga", 0.0151, 0.1294, 0.1319], ["Be", 0.996, 0.8904, 0.2237], ["O", 0.7078, 0.2438, 0.9376], ["O", 0.1486, 0.192, 0.8676], ["O", 0.9782, 0.5814, 0.919], ["Ga", 0.5224, 0.2755, 0.5179], ["Ga", 0.0662, 0.2986, 0.4664], ["O", 0.581, 0.9708, 0.4793], ["Be", 0.7786, 0.7567, 0.0248], ["Be", 0.8439, 0.0254, 0.7695], ["O", 0.0624, 0.399, 0.971], ["O", 0.612, 0.5677, 0.3023], ["Ga", 0.8569, 0.5354, 0.1466], ["Be", 0.2413, 0.9599, 0.5261], ["O", 0.2415, 0.4217, 0.5247], ["O", 0.5597, 0.7383, 0.5031], ["O", 0.8329, 0.4211, 0.0373], ["Be", 0.5903, 0.7066, 0.6412], ["Be", 0.5417, 0.555, 0.1822], ["Be", 0.7202, 0.9863, 0.5485], ["O", 0.943, 0.6265, 0.3592], ["Be", 0.8817, 0.9018, 0.4206], ["Ga", 0.3604, 0.8866, 0.7582], ["Be", 0.9822, 0.488, 0.8213], ["O", 0.1269, 0.0003, 0.575], ["Be", 0.7949, 0.141, 0.9753], ["O", 0.127, 0.7804, 0.955], ["O", 0.3803, 0.5765, 0.9514], ["O", 0.9044, 0.376, 0.8168], ["Be", 0.0374, 0.5188, 0.0153], ["O", 0.3406, 0.6236, 0.5023], ["O", 0.7367, 0.1131, 0.4787], ["Be", 0.7858, 0.7805, 0.2395], ["O", 0.155, 0.1927, 0.392], ["O", 0.4948, 0.4097, 0.6018], ["Be", 0.1661, 0.7812, 0.0822], ["Be", 0.0064, 0.1363, 0.8917], ["O", 0.7699, 0.2614, 0.6725], ["Ga", 0.0564, 0.6568, 0.251], ["Be", 0.092, 0.6471, 0.6823], ["O", 0.331, 0.321, 0.0215], ["O", 0.2411, 0.9891, 0.3927], ["O", 0.8955, 0.9064, 0.7234], ["Ga", 0.6284, 0.9658, 0.8017], ["O", 0.4053, 0.1634, 0.4881], ["O", 0.7774, 0.0193, 0.8896], ["O", 0.0545, 0.0089, 0.2319], ["O", 0.725, 0.0335, 0.6788], ["Ga", 0.5832, 0.8329, 0.1638], ["O", 0.5702, 0.4506, 0.0844], ["O", 0.2826, 0.7338, 0.1183], ["O", 0.75, 0.081, 0.0904], ["O", 0.9238, 0.2414, 0.505], ["O", 0.048, 0.0371, 0.9859], ["O", 0.8085, 0.4986, 0.4819], ["Ga", 0.4155, 0.4523, 0.0481], ["Be", 0.4305, 0.7143, 0.4657], ["O", 0.7645, 0.8754, 0.4916], ["O", 0.1934, 0.6154, 0.3113], ["Ga", 0.3738, 0.4996, 0.584], ["Ga", 0.408, 0.7238, 0.0174], ["Ga", 0.1727, 0.2966, 0.9841], ["O", 0.3348, 0.0564, 0.9973], ["O", 0.075, 0.5248, 0.7314], ["O", 0.6368, 0.4373, 0.8345], ["Ga", 0.6939, 0.4533, 0.3746], ["Ga", 0.0251, 0.9032, 0.6374], ["O", 0.479, 0.6216, 0.7071], ["O", 0.8044, 0.6812, 0.1366], ["O", 0.389, 0.14, 0.2364], ["O", 0.6082, 0.329, 0.4012], ["O", 0.9365, 0.223, 0.2334], ["O", 0.0163, 0.5498, 0.1417], ["Ga", 0.744, 0.3324, 0.8107], ["O", 0.6068, 0.083, 0.275], ["Ga", 0.8015, 0.7784, 0.7343], ["Ga", 0.1751, 0.5442, 0.4518], ["O", 0.2158, 0.937, 0.8072], ["Be", 0.5752, 0.6891, 0.3506], ["Be", 0.8651, 0.1373, 0.4507], ["O", 0.8354, 0.7553, 0.8987], ["O", 0.65, 0.8064, 0.7304], ["Ga", 0.6859, 0.35, 0.0554], ["O", 0.6582, 0.7942, 0.3037], ["O", 0.7159, 0.2747, 0.1913], ["Be", 0.8415, 0.3037, 0.2267], ["O", 0.8828, 0.8547, 0.285], ["Be", 0.6972, 0.1576, 0.6237], ["O", 0.8723, 0.6657, 0.6353], ["Be", 0.6952, 0.1432, 0.189], ["Ga", 0.9639, 0.6921, 0.5029], ["O", 0.5662, 0.1712, 0.6235], ["O", 0.1636, 0.2085, 0.1189], ["O", 0.7118, 0.8577, 0.071], ["O", 0.0822, 0.2936, 0.6361], ["O", 0.1066, 0.6485, 0.55], ["O", 0.4753, 0.9415, 0.1455], ["Ga", 0.9314, 0.2453, 0.6737]]}, "run_times": ["r²SCAN and HSE06 on the channel's crystal in our DFT code (8 atoms): 28 s on 16 vCPUs (AMD EPYC).", "melt, quench and vibrations of the glass with PET-MAD, 6 runs (135 atoms): 3,420 to 3,479 s each on 4 vCPUs (AMD EPYC).", "r²SCAN relaxation of the glass in our DFT code, 6 runs (135 atoms): 154 to 451 s each on 16 vCPUs (AMD EPYC).", "levels of the glass in our DFT code, once with HSE06 and twice with dielectric-dependent PBE0, 6 runs (135 atoms): 289 to 646 s each on 16 vCPUs (AMD EPYC, Intel Xeon).", "melt and quench of the insulator on the channel with PET-MAD, 10 runs (289 atoms): 1,224 to 2,544 s each on 16 vCPUs (AMD EPYC).", "r²SCAN relaxation of the stack in our DFT code, 10 runs (289 atoms): 226 to 557 s each on 16 vCPUs (AMD EPYC, Intel Xeon)."]}